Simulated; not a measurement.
{"formula": "NaVSi2O6", "space_group": "C2/c", "property": "relaxed structure and ground state", "method": {"name": "r²SCAN0", "program": "dft", "in_general": "The crystal is relaxed with density functional theory in a plane-wave PAW code, using r²SCAN0, a hybrid of r²SCAN with a quarter of exact exchange, with spin. DFT starts from a learned potential's guess (PET-MAD or PET-OMat) where that lies near the starting structure, and from the starting structure too where the guess goes far. A few collinear magnetic orders are tried wherever a moment survives, and the relaxation keeps the starting symmetry unless such an order lowers it. All this is at 0 K, for perfectly ordered crystals, without zero-point energy, spin–orbit coupling, a Hubbard U or long-range dispersion forces. Here r²SCAN relaxes each crystal first and searches its magnetic orders. r²SCAN0 then relaxes it again on a coarser k-mesh, and its energy is corrected to the usual mesh by the change that r²SCAN shows between the two. In HSE06, where we tested it, that leaves an error of about 2 meV per atom in an insulator, and up to 20 in a metal. Where both functionals give a crystal no moments and a gap of over 0.15 eV, and r²SCAN shows that the coarser mesh displaces its structure, that is corrected in the same way."}, "structure": {"cell": {"a": 9.596, "b": 8.675, "c": 5.281, "beta": 106.86}, "sites": [["Na", "4e", 0, 0.1997, 0.25], ["V", "4e", 0, 0.5939, 0.25], ["Si", "8f", 0.2079, 0.0908, 0.7574], ["O", "8f", 0.1162, 0.4194, 0.1472], ["O", "8f", 0.1376, 0.2573, 0.6917], ["O", "8f", 0.1478, 0.0089, 0.9836]], "relaxed_in": "r²SCAN0", "starting_structure": "a measured one from the Crystallography Open Database", "before_relaxation": {"space_group": "C2/c", "cell": {"a": 9.634, "b": 8.741, "c": 5.296, "beta": 106.9}, "sites": [["Na", "4e", 0, 0.1986, 0.25], ["V", "4e", 0, 0.5949, 0.25], ["Si", "8f", 0.2082, 0.0906, 0.7608], ["O", "8f", 0.1153, 0.4205, 0.144], ["O", "8f", 0.139, 0.2569, 0.6946], ["O", "8f", 0.1476, 0.0092, 0.9868]]}}, "values": {"volume_Å3_per_atom": 10.52, "density_g_per_cm3": 3.57, "band_gap_eV": 4.76, "least_direct_gap_eV": 4.78, "magnetic_order": "antiferromagnetic", "net_spin_moment_μB_per_formula_unit": 0.0, "largest_atomic_spin_moment_μB": 1.53}, "measured": ["Measured at 296 K: a = 9.634 Å, b = 8.741 Å, c = 5.296 Å and β = 106.90° (Ohashi et al., Acta Crystallographica C, 1994; COD 2010143). The relaxed volume is 1.4% smaller. In the measured cell, the relaxed fractional coordinates put every atom within 0.02 Å of its measured place."], "notes_on_the_results": {"notes": ["Relaxed NaVSi₂O₆: space group C2/c, 20 atoms in the primitive cell, 10.52 Å³ per atom, 3.57 g/cm³", "Neighbours: Na has 8 O (6 at 2.35 to 2.41 and 2 at 2.81 Å). V has 6 O (2 at 1.93, 2 at 2.04 and 2 at 2.07 Å) [VO₆ octahedron, angles 82 to 96°]. Si has 4 O at 1.59 to 1.64 Å [SiO₄ tetrahedron, angles 106 to 117°]. O1 has 1 Si at 1.62 Å, 2 V at 2.04 and 2.07 Å and 1 Na at 2.35 Å. O2 has 1 Si at 1.59 Å, 1 V at 1.93 Å (Si–O–V 147°) and 1 Na at 2.38 Å. O3 has 2 Si at 1.63 and 1.64 Å (140° apart) and 2 Na at 2.41 and 2.81 Å. The shortest Na–Si distance is 2.99 Å, Si–Si 3.07 Å, V–V 3.10 Å, Na–V 3.19 Å and V–Si 3.22 Å.", "Formation energy: −3.026 eV per atom, from bcc Na (space group Im-3m), bcc V (space group Im-3m), Si (space group Fd-3m) and O₂ molecules.", "Magnetism: antiferromagnetic, with no net moment. Spins are opposed in all of the V–V pairs at 3.10 Å. The spins form alternating (001) layers, 2.5 Å apart. The moments within atomic spheres, whose radii are about 0.4 of each atom's shortest bond and so grow with it, are V ±1.53 μB. r²SCAN searched the magnetic orders from 11 collinear starts, and its best with opposed spins was then relaxed in r²SCAN0, as were parallel spins. In r²SCAN0 it lies 5.2 meV per V below them. In r²SCAN itself, the best order with opposed spins lies 10.2 meV per V below parallel spins.", "r²SCAN had relaxed the crystal to 10.67 Å³ per atom.", "Band gap (r²SCAN0): 4.76 eV, indirect, from the zone-boundary point k = (0.5, 0.5, 0) to the zone-boundary point k = (1, 0, 0). The least direct gap is 4.78 eV, at the zone-boundary point k = (1, 0, 0). On this structure r²SCAN's gap is 1.06 eV, and direct. Here k is in the reciprocal axes of the conventional cell."]}, "run_times": {"this_calculation": ["r²SCAN single point, 6 runs (20 atoms): from 5 s (60 k-points, light settings) to 14 s (60 k-points, spin-polarised, light settings) on 4 vCPUs (AMD EPYC), summing to 64 s.", "r²SCAN single point, 14 runs (spin-polarised): from 9 s (40 atoms, 32 k-points, light settings) to 23 s (20 atoms, 175 k-points) on 16 vCPUs, summing to 3.5 min.", "r²SCAN relaxation, 2 runs (20 atoms, spin-polarised, 6 steps): 17 s (45 k-points) and 18 s (90 k-points) on 16 vCPUs (Intel Xeon).", "r²SCAN0 single point, 2 runs (20 atoms, 30 k-points, spin-polarised): 33 to 53 s each on 16 vCPUs (AMD EPYC).", "PBEsol+U single point, 4 runs (20 atoms, 12 k-points, spin-polarised): 5 to 6 s each on 4 vCPUs (AMD EPYC), summing to 22 s.", "PBEsol+U search for the lowest filling of the orbitals, 2 runs (20 atoms, 12 k-points, spin-polarised, light settings): 21 to 40 s each on 4 vCPUs (AMD EPYC).", "r²SCAN0 single point, 2 runs (20 atoms, 30 k-points, spin-polarised): 2.6 to 3.1 min each on 16 vCPUs.", "r²SCAN0 relaxation, 2 runs (20 atoms, 30 k-points, spin-polarised): 3.5 min (6 steps) and 5.0 min (5 steps) on 16 vCPUs.", "r²SCAN single point with band energies, 2 runs (20 atoms, 175 k-points, spin-polarised): 27 s (bands at 107 k-points) and 36 s (bands at 32 k-points) on 16 vCPUs.", "r²SCAN0 single point with band energies (20 atoms, 36 k-points, bands at 3 k-points, spin-polarised): 73 s on 16 vCPUs (AMD EPYC).", "Together these used 6.0 vCPU-hours."]}}